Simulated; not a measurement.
{"material": "monolayer Bi₂Te₃ on VS₂", "family": "contacts to monolayer semiconductors", "design": {"channel": "Bi2Te3", "contact": "VS2", "face": null}, "system": "monolayer Bi₂Te₃ on VS₂", "channel": "Bi₂Te₃", "contact": "VS₂", "contact_structure": "1T", "contact_face": "(0001)", "method": "One unstrained sheet on a slab of the contact, relaxed in r²SCAN+rVV10 by our DFT code, with 0.1 eV of Gaussian smearing, from a structure that the learned potential PET-MAD had chosen and relaxed. The Fermi level and the electrostatic potential are from r²SCAN+rVV10 single points in our DFT code. The work of separation is from r²SCAN+rVV10 single points on the whole and its two parts, in our DFT code. The free sheet's HSE06 band edges, from our DFT code, with spin–orbit shifts from HSE06 runs with and without the coupling in our DFT code, are placed by the electrostatic potential at the sheet's innermost atoms. The values are the cells' weighted mean. The contact's top face has distorted and its underside hasn't, so the change in the vacuum level is counted from that top face, with the sheet removed and the contact's atoms left in place. That face's work function is from a single point on each bare slab, in r²SCAN+rVV10 in our DFT code, and wasn't checked against experiment. The check against measurements used spin–orbit shifts from r²SCAN+rVV10 in VASP, and wasn't repeated with the shifts that are used here.", "check_against_measurements": {"summary": "Against published spectra of 18 monolayers on clean conductors (such as those of Bruix et al.), hole barriers were 0.20 eV off (root mean square, and 0.64 at worst), and the change from one channel to another 0.13 eV off, while three monolayer transistors' electron barriers (Xing et al. and Liu et al.) were 0.16 to 0.63 eV under the calculated ones. The change from one contact to another is much less sure: in those spectra it was 0.23 eV off, no better than predicting no change (0.20), and in devices, mostly of thicker flakes that were calculated as one sheet, it was 0.34 eV off against 0.42, a gain that rests on one laboratory's series, with only 5 of 14 large calculated changes measured at half their size or more. One more measured contact gave no result, as its relaxation didn't settle. A later comparison, with one spectrum each of MoSSe, WSSe, PtTe₂, phosphorene, arsenene and PbI₂ (such as that of Sakano et al.), was worse: their hole barriers were 0.38 eV off (0.73 for phosphorene), and a change of channel 0.41 eV, against 0.73 for predicting none. Beyond those, only the dichalcogenides of Mo and W, PtSe₂, InSe and GaSe were compared. The other properties, the metallic compounds and most of the other contacts weren't.", "properties": {"electron barrier": {"bar": "missed, with an error of 0.23 eV in a change of contact in spectra, against 0.20 for predicting no change, though it met the bar in devices and, over all the spectra, for a change of channel", "least_change_taken_as_resolved": "0.45 eV"}, "hole barrier": {"bar": "missed, with an error of 0.23 eV in a change of contact in spectra, against 0.20 for predicting no change, though it met the bar in devices and, over all the spectra, for a change of channel", "least_change_taken_as_resolved": "0.45 eV"}}, "failed": {"a barrier's change between two contacts, against spectra": "an error in a change of 0.23 eV, against a bar of 0.40 and 0.20 for predicting no change, though it beat that against devices"}}, "limits": "This is an ideal, clean and static contact to an undoped sheet, unlike a metal that is evaporated straight onto one. The free sheet's edges are moved rigidly, which leaves out the contact's screening of the gap and the mixing of their states. Barriers read from transistors can be far lower. Only pure Fe, Co and Ni have spin, and no charge density wave is looked for, though a contact's free top layer can relax into one. The sheet can shift one thin slab's work function by up to about 0.3 eV.", "definitions": "The electron barrier is the sheet's conduction edge less the Fermi level, and the hole barrier the Fermi level less its valence edge. The spacing is between the two facing planes of atoms. The work of separation parts the two without letting either relax.", "free_sheet": {"structure": "quintuple layer", "lattice_A": [4.372, 4.372], "ionisation_energy_eV": 5.577, "electron_affinity_eV": 5.139}, "values": {"electron_barrier_eV": 0.1, "hole_barrier_eV": 0.338, "work_function_of_slab_underside_eV": 5.636, "work_function_of_bare_top_face_eV": 5.659, "vacuum_level_change_on_adding_sheet_eV": -0.41, "rigid_work_of_separation_J_per_m2": 0.285, "spacing_between_outer_planes_A": 3.326}, "cells": [{"contact_thickness": "2 layers", "contact_strains": [0.0389, -0.0445], "area_A2": 165.54, "weight": 1, "values": {"electron_barrier_eV": 0.1, "hole_barrier_eV": 0.338, "work_function_of_slab_underside_eV": 5.636, "work_function_of_bare_top_face_eV": 5.659, "vacuum_level_change_on_adding_sheet_eV": -0.41, "rigid_work_of_separation_J_per_m2": 0.285, "spacing_between_outer_planes_A": 3.326}, "largest_force_eV_per_A": 0.039, "structure_from_learned_potential": {"cell_A": [[-8.744, 0.0, 0.0], [-2.186, -18.932, 0.0], [0.0, 0.0, 33.979]], "symbols": ["Bi", "Bi", "Te", "Te", "Te", "Bi", "Bi", "Te", "Te", "Te", "Bi", "Bi", "Te", "Te", "Te", "Bi", "Bi", "Te", "Te", "Te", "Bi", "Bi", "Te", "Te", "Te", "Bi", "Bi", "Te", "Te", "Te", "Bi", "Bi", "Te", "Te", "Te", "Bi", "Bi", "Te", "Te", "Te", "Bi", "Bi", "Te", "Te", "Te", "Bi", "Bi", "Te", "Te", "Te", "S", "S", "S", "S", "S", "S", "S", "S", "S", "S", "S", "S", "S", "S", "S", "S", "S", "S", "S", "V", "V", "V", "V", "V", "V", "V", "V", "V", "V", "V", "V", "V", "V", "V", "V", "V", "V", "V", "S", "S", "S", "S", "S", "S", "S", "S", "S", "S", "S", "S", "S", "S", "S", "S", "S", "S", "S", "S", "S", "S", "S", "S", "S", "S", "S", "S", "S", "S", "S", "S", "S", "S", "S", "S", "S", "S", "V", "V", "V", "V", "V", "V", "V", "V", "V", "V", "V", "V", "V", "V", "V", "V", "V", "V", "V", "S", "S", "S", "S", "S", "S", "S", "S", "S", "S", "S", "S", "S", "S", "S", "S", "S", "S", "S"], "positions_A": [[-15.642, -22.487, 25.242], [-15.642, -19.943, 21.115], [-13.453, -21.221, 23.182], [-15.636, -22.453, 19.398], [-15.649, -19.959, 26.969], [-11.271, -22.487, 25.25], [-11.258, -19.969, 21.091], [-9.079, -21.221, 23.185], [-11.295, -22.499, 19.371], [-11.273, -19.956, 26.969], [-13.461, -18.698, 25.245], [-13.459, -16.172, 21.084], [-11.28, -17.44, 23.175], [-13.442, -18.714, 19.385], [-13.457, -16.175, 26.979], [-15.644, -14.912, 25.261], [-15.63, -12.396, 21.112], [-13.45, -13.657, 23.186], [-15.668, -14.912, 19.375], [-15.648, -12.376, 26.973], [-9.087, -18.7, 25.242], [-9.094, -16.173, 21.097], [-6.9, -17.419, 23.182], [-9.081, -18.693, 19.37], [-9.086, -16.174, 26.978], [-11.27, -14.918, 25.248], [-11.269, -12.376, 21.119], [-9.086, -13.653, 23.188], [-11.27, -14.874, 19.388], [-11.277, -12.386, 26.968], [-13.462, -11.127, 25.241], [-13.465, -8.603, 21.09], [-11.273, -9.846, 23.183], [-13.46, -11.133, 19.377], [-13.462, -8.599, 26.97], [-9.091, -11.125, 25.241], [-9.092, -8.594, 21.086], [-6.906, -9.862, 23.176], [-9.066, -11.14, 19.399], [-9.093, -8.599, 26.973], [-11.274, -7.336, 25.25], [-11.276, -4.818, 21.108], [-9.085, -6.075, 23.175], [-11.29, -7.333, 19.368], [-11.271, -4.807, 26.976], [-6.903, -7.342, 25.247], [-6.902, -4.812, 21.089], [-4.724, -6.08, 23.181], [-6.9, -7.33, 19.37], [-6.898, -4.815, 26.972], [-2.632, -15.883, 15.972], [-5.164, -17.855, 15.966], [-3.204, -12.886, 15.999], [-5.724, -14.876, 15.976], [-8.262, -16.864, 15.997], [-1.238, -7.904, 15.991], [-3.767, -9.887, 15.995], [-6.319, -11.887, 16.002], [-8.846, -13.877, 16.001], [-1.825, -4.909, 16.004], [-4.36, -6.898, 15.998], [-6.886, -8.907, 15.994], [-9.421, -10.886, 15.958], [0.123, 0.075, 15.993], [-2.403, -1.924, 16.001], [-4.934, -3.917, 15.958], [-7.461, -5.9, 15.992], [-5.502, -0.93, 15.996], [-8.024, -2.909, 15.983], [-3.884, -14.556, 14.522], [-6.418, -16.544, 14.516], [-4.459, -11.565, 14.551], [-6.994, -13.556, 14.539], [-9.52, -15.552, 14.536], [-2.501, -6.581, 14.548], [-5.033, -8.575, 14.543], [-7.564, -10.577, 14.522], [-1.358, -12.569, 14.529], [-3.077, -3.598, 14.53], [-5.612, -5.593, 14.52], [-8.139, -7.583, 14.541], [-1.928, -9.57, 14.516], [-3.31, -17.552, 14.51], [-3.658, -0.613, 14.535], [-6.186, -2.596, 14.513], [-8.718, -4.586, 14.54], [-8.945, -18.54, 14.547], [-0.552, -1.598, 14.536], [-4.564, -16.228, 13.064], [-7.101, -18.225, 13.081], [-5.14, -13.233, 13.084], [-7.674, -15.228, 13.079], [-10.196, -17.228, 13.08], [-3.185, -8.252, 13.083], [-5.71, -10.252, 13.088], [-8.245, -12.248, 13.075], [-2.031, -14.238, 13.076], [-3.753, -5.274, 13.079], [-6.29, -7.268, 13.081], [-8.816, -9.251, 13.073], [-2.614, -11.248, 13.079], [-1.806, -0.294, 13.074], [-4.33, -2.28, 13.072], [-6.869, -4.274, 13.071], [-0.652, -6.264, 13.09], [-7.443, -1.277, 13.08], [-1.227, -3.276, 13.085], [-2.761, -15.942, 9.916], [-5.292, -17.935, 9.916], [-3.337, -12.953, 9.916], [-5.868, -14.946, 9.916], [-8.399, -16.939, 9.916], [-1.381, -7.971, 9.916], [-3.912, -9.964, 9.916], [-6.443, -11.957, 9.916], [-8.974, -13.95, 9.916], [-1.956, -4.982, 9.916], [-4.487, -6.975, 9.916], [-7.018, -8.968, 9.916], [-9.55, -10.96, 9.916], [0.0, 0.0, 9.916], [-2.531, -1.993, 9.916], [-5.062, -3.986, 9.916], [-7.594, -5.978, 9.916], [-5.638, -0.996, 9.916], [-8.169, -2.989, 9.916], [-3.989, -14.614, 8.46], [-6.52, -16.607, 8.46], [-4.564, -11.625, 8.46], [-7.095, -13.618, 8.46], [-9.626, -15.61, 8.46], [-2.608, -6.643, 8.46], [-5.139, -8.636, 8.46], [-7.67, -10.628, 8.46], [-1.457, -12.621, 8.46], [-3.183, -3.654, 8.46], [-5.714, -5.646, 8.46], [-8.246, -7.639, 8.46], [-2.033, -9.632, 8.46], [-3.413, -17.603, 8.46], [-3.758, -0.664, 8.46], [-6.29, -2.657, 8.46], [-8.821, -4.65, 8.46], [-9.051, -18.6, 8.46], [-0.652, -1.661, 8.46], [-4.64, -16.274, 7.0], [-7.172, -18.267, 7.0], [-5.216, -13.285, 7.0], [-7.747, -15.278, 7.0], [-10.278, -17.271, 7.0], [-3.26, -8.303, 7.0], [-5.791, -10.296, 7.0], [-8.322, -12.289, 7.0], [-2.109, -14.282, 7.0], [-3.835, -5.314, 7.0], [-6.366, -7.307, 7.0], [-8.898, -9.3, 7.0], [-2.685, -11.292, 7.0], [-1.879, -0.332, 7.0], [-4.41, -2.325, 7.0], [-6.942, -4.318, 7.0], [-0.729, -6.31, 7.0], [-7.517, -1.328, 7.0], [-1.304, -3.321, 7.0]]}, "structure_after_dft": {"cell_A": [[-8.744, 0.0, 0.0], [-2.186, -18.932, 0.0], [0.0, 0.0, 33.979]], "symbols": ["Bi", "Bi", "Te", "Te", "Te", "Bi", "Bi", "Te", "Te", "Te", "Bi", "Bi", "Te", "Te", "Te", "Bi", "Bi", "Te", "Te", "Te", "Bi", "Bi", "Te", "Te", "Te", "Bi", "Bi", "Te", "Te", "Te", "Bi", "Bi", "Te", "Te", "Te", "Bi", "Bi", "Te", "Te", "Te", "Bi", "Bi", "Te", "Te", "Te", "Bi", "Bi", "Te", "Te", "Te", "S", "S", "S", "S", "S", "S", "S", "S", "S", "S", "S", "S", "S", "S", "S", "S", "S", "S", "S", "V", "V", "V", "V", "V", "V", "V", "V", "V", "V", "V", "V", "V", "V", "V", "V", "V", "V", "V", "S", "S", "S", "S", "S", "S", "S", "S", "S", "S", "S", "S", "S", "S", "S", "S", "S", "S", "S", "S", "S", "S", "S", "S", "S", "S", "S", "S", "S", "S", "S", "S", "S", "S", "S", "S", "S", "S", "V", "V", "V", "V", "V", "V", "V", "V", "V", "V", "V", "V", "V", "V", "V", "V", "V", "V", "V", "S", "S", "S", "S", "S", "S", "S", "S", "S", "S", "S", "S", "S", "S", "S", "S", "S", "S", "S"], "positions_A": [[-15.582, -22.468, 25.096], [-15.582, -19.939, 21.002], [-13.395, -21.208, 23.051], [-15.572, -22.451, 19.286], [-15.589, -19.946, 26.814], [-11.213, -22.467, 25.102], [-11.204, -19.953, 20.987], [-9.018, -21.206, 23.047], [-11.228, -22.482, 19.274], [-11.212, -19.944, 26.815], [-13.4, -18.679, 25.102], [-13.399, -16.166, 20.972], [-11.224, -17.427, 23.046], [-13.381, -18.699, 19.264], [-13.398, -16.16, 26.821], [-15.585, -14.894, 25.106], [-15.574, -12.38, 21.007], [-13.389, -13.644, 23.047], [-15.608, -14.907, 19.276], [-15.582, -12.365, 26.812], [-9.027, -18.682, 25.094], [-9.035, -16.165, 20.994], [-6.839, -17.411, 23.045], [-9.022, -18.686, 19.271], [-9.024, -16.16, 26.819], [-11.21, -14.898, 25.102], [-11.211, -12.372, 21.002], [-9.027, -13.639, 23.054], [-11.209, -14.876, 19.272], [-11.213, -12.37, 26.811], [-13.397, -11.109, 25.092], [-13.4, -8.588, 20.973], [-11.208, -9.835, 23.04], [-13.4, -11.122, 19.271], [-13.396, -8.588, 26.812], [-9.027, -11.105, 25.092], [-9.023, -8.581, 20.979], [-6.842, -9.85, 23.039], [-9.005, -11.121, 19.288], [-9.03, -8.586, 26.815], [-11.212, -7.32, 25.096], [-11.213, -4.804, 21.006], [-9.021, -6.062, 23.042], [-11.222, -7.32, 19.267], [-11.21, -4.798, 26.816], [-6.839, -7.321, 25.102], [-6.839, -4.802, 20.98], [-4.663, -6.067, 23.047], [-6.831, -7.311, 19.249], [-6.838, -4.802, 26.816], [-2.608, -15.926, 15.886], [-5.227, -17.852, 15.906], [-3.124, -12.918, 15.991], [-5.692, -14.8, 15.969], [-8.179, -16.865, 15.97], [-1.17, -7.844, 15.965], [-3.692, -9.899, 15.959], [-6.293, -11.884, 15.943], [-8.834, -13.951, 15.993], [-1.773, -4.868, 15.953], [-4.327, -6.96, 15.927], [-6.857, -9.002, 16.003], [-9.476, -10.917, 15.913], [0.109, 0.137, 15.934], [-2.373, -1.974, 15.959], [-5.0, -3.946, 15.9], [-7.466, -5.916, 15.895], [-5.458, -0.888, 15.954], [-7.992, -2.829, 15.96], [-3.824, -14.546, 14.474], [-6.387, -16.291, 14.487], [-4.147, -11.603, 14.44], [-7.08, -13.439, 14.555], [-9.381, -15.688, 14.429], [-2.24, -6.442, 14.42], [-5.058, -8.789, 14.501], [-7.757, -10.712, 14.592], [-1.311, -12.794, 14.49], [-3.264, -3.75, 14.565], [-5.64, -5.856, 14.579], [-7.994, -7.765, 14.517], [-1.924, -9.328, 14.471], [-3.563, -17.507, 14.524], [-3.583, -0.834, 14.505], [-6.245, -2.392, 14.455], [-8.591, -4.323, 14.409], [-8.675, -18.421, 14.38], [-0.49, -1.395, 14.507], [-4.584, -16.185, 12.989], [-6.986, -18.188, 13.037], [-5.094, -13.19, 13.081], [-7.63, -15.156, 13.001], [-10.158, -17.236, 13.043], [-3.155, -8.199, 13.045], [-5.645, -10.312, 13.06], [-8.272, -12.252, 13.01], [-1.996, -14.302, 12.997], [-3.752, -5.322, 13.045], [-6.256, -7.345, 13.023], [-8.795, -9.285, 13.039], [-2.496, -11.245, 13.054], [-1.825, -0.282, 13.021], [-4.333, -2.336, 13.02], [-6.804, -4.253, 13.082], [-0.531, -6.228, 13.057], [-7.419, -1.18, 12.992], [-1.204, -3.222, 13.091], [-2.761, -15.942, 10.055], [-5.292, -17.935, 10.055], [-3.337, -12.953, 10.055], [-5.868, -14.946, 10.055], [-8.399, -16.939, 10.055], [-1.381, -7.971, 10.055], [-3.912, -9.964, 10.055], [-6.443, -11.957, 10.055], [-8.974, -13.95, 10.055], [-1.956, -4.982, 10.055], [-4.487, -6.975, 10.055], [-7.018, -8.968, 10.055], [-9.55, -10.96, 10.055], [0.0, 0.0, 10.055], [-2.531, -1.993, 10.055], [-5.062, -3.986, 10.055], [-7.594, -5.978, 10.055], [-5.638, -0.996, 10.055], [-8.169, -2.989, 10.055], [-3.989, -14.614, 8.606], [-6.52, -16.607, 8.606], [-4.564, -11.625, 8.606], [-7.095, -13.618, 8.606], [-9.626, -15.61, 8.606], [-2.608, -6.643, 8.606], [-5.139, -8.636, 8.606], [-7.67, -10.628, 8.606], [-1.457, -12.621, 8.606], [-3.183, -3.654, 8.606], [-5.714, -5.646, 8.606], [-8.246, -7.639, 8.606], [-2.033, -9.632, 8.606], [-3.413, -17.603, 8.606], [-3.758, -0.664, 8.606], [-6.29, -2.657, 8.606], [-8.821, -4.65, 8.606], [-9.051, -18.6, 8.606], [-0.652, -1.661, 8.606], [-4.64, -16.274, 7.145], [-7.172, -18.267, 7.145], [-5.216, -13.285, 7.145], [-7.747, -15.278, 7.145], [-10.278, -17.271, 7.145], [-3.26, -8.303, 7.145], [-5.791, -10.296, 7.145], [-8.322, -12.289, 7.145], [-2.109, -14.282, 7.145], [-3.835, -5.314, 7.145], [-6.366, -7.307, 7.145], [-8.898, -9.3, 7.145], [-2.685, -11.292, 7.145], [-1.879, -0.332, 7.145], [-4.41, -2.325, 7.145], [-6.942, -4.318, 7.145], [-0.729, -6.31, 7.145], [-7.517, -1.328, 7.145], [-1.304, -3.321, 7.145]]}}], "notes_on_the_results": {"notes": ["the contact's top layer has distorted, by up to 0.30 Å, as in a charge density wave that fits this cell or by the sheet's pull, while the slab's bottom was held flat, so the barriers include any change that this makes in the contact"]}, "run_times": ["starting structure from the learned potential PET-MAD (164 atoms): 63 s on 16 vCPUs (AMD EPYC).", "r²SCAN+rVV10 relaxation in our DFT code (164 atoms): 3,880 s on 60 vCPUs (AMD EPYC).", "r²SCAN+rVV10 single point in our DFT code (164 atoms): 176 s on 60 vCPUs (AMD EPYC).", "r²SCAN+rVV10 single points on the whole and its two parts in our DFT code (164 atoms): 432 s on 60 vCPUs (AMD EPYC).", "single point in r²SCAN+rVV10, in our DFT code (114 atoms): 79 s on 32 vCPUs (Intel Xeon).", "HSE06 run on the free sheet of Bi₂Te₃ for its spin–orbit shifts, without the coupling, started from r²SCAN, in our DFT code (5 atoms): 61 s on 16 vCPUs (Intel Xeon).", "HSE06 run on the free sheet of Bi₂Te₃ for its spin–orbit shifts, with the coupling, started from r²SCAN, in our DFT code (5 atoms): 1,877 s on 16 vCPUs (Intel Xeon)."]}